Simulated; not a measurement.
{"formula": "CrFeRu2", "space_group": "Amm2", "property": "magnetic ground state among collinear orders", "method": {"name": "r²SCAN", "program": "dft", "known_error": "On metals of V to Ni other than oxides and halides in our tests, it told rightly whether a magnet has a net moment or is an antiferromagnet in 82 of 96, made strong magnets' net moments 14% too large on average, and gave moments to 13 of 22 that have no magnetic order. Its competing phases and elements may have used any of our builds. Put on one zero, their energies agreed within 0.13 meV per atom in nine of ten, but about one magnetic run in fifty ended in another state."}, "notes": ["The moments are spins alone, and a site's is that within a sphere whose radius is about 0.4 of its atom's shortest bond.", "A label such as Ru1 counts that element's sites, in the structure's order.", "r²SCAN puts the magnetic metals Cr, Fe and Co too low in energy beside many of their compounds, so one that has been made can seem unstable, most of all where that element is among its competing phases.", "Plain r²SCAN's moments in the antiferromagnetic metals that we tested were about right where the measured ones are large, but 1 to 2 μB too high where those are about 2 μB or less. Plain r²SCAN also gives moments, small or large, to many metals that have no magnetic order."], "caution": "Some of these results are doubtful; see the notes after them.", "values": {"magnetic_order": "antiferromagnetic", "kind_of_order_is_decided_in_this_method": true, "net_moment_μB_per_formula_unit": 0.0, "site_moments_μB": {"Cr": [2.26, -2.26], "Fe": [2.71, -2.71], "Ru1": [0.26, -0.26], "Ru2": [0.08, -0.08]}, "list_of_orders": [{"order": "the ground state's order (spins opposed in all of the Cr–Fe pairs at 2.36 Å, all of the Cr–Cr pairs at 2.66 Å, half of the Cr–Fe pairs at 4.34 Å and half of the Cr–Cr pairs at 5.01 Å)", "energy_meV_per_magnetic_atom": -72}, {"order": "Cr opposed to Fe (spins opposed in all of the Cr–Fe pairs at 2.36 Å, none of the Cr–Cr pairs at 2.66 Å, all of the Cr–Fe pairs at 4.34 Å and none of the Cr–Cr pairs at 5.01 Å)", "energy_meV_per_magnetic_atom": 0}, {"order": "spins opposed in all of the Cr–Fe pairs at 2.36 Å, none of the Cr–Cr pairs at 2.66 Å, none of the Cr–Fe pairs at 4.34 Å and all of the Cr–Cr pairs at 5.01 Å", "energy_meV_per_magnetic_atom": 19.4}]}, "structure": {"cell": {"a": 4.035, "b": 2.648, "c": 9.687}, "sites": [["Cr", "2a", 0, 0, 0], ["Fe", "2b", 0.5, 0, 0.1297], ["Ru", "2a", 0, 0, 0.7432], ["Ru", "2b", 0.5, 0, 0.3894]], "relaxed_in": "r²SCAN", "starting_structure": "a calculated one from the Alexandria database"}, "ground_state": {"method": "r²SCAN", "program": "dft", "energy_above_hull_meV_per_atom": 166}, "notes_on_the_results": {"notes": ["By their coarse meshes of k-points, the list's energies can be several meV off.", "Another structure of this formula, one built by analogy in space group Fm-3m, lies 57 meV per atom below the crystal.", "Spins are opposed in all of the Cr–Fe pairs at 2.38 Å and in all of the Cr–Cr pairs at 2.65 Å.", "This is the lowest state found from ten collinear starts. The list's distances and energies, per Cr or Fe atom, are from rougher runs with fewer k-points, on the structure relaxed from parallel spins. With the two compared states relaxed and with the full k-points, this state lies 76 meV per Cr or Fe atom below the state that parallel spins led to. Some spins of a parallel start turned over by themselves, so there is no relaxed parallel state to compare with. The list leaves out further states, from +116 up.", "In its magnetic order, a distortion strains the crystal by up to 0.7% and shifts atoms by up to 0.02 Å, which is averaged out in the structure that is given."]}}